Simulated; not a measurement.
{"formula": "KBaUS4", "space_group": "I4mm", "property": "magnetic ground state among collinear orders", "method": {"name": "r²SCAN+rVV10", "program": "dft", "known_error": "On compounds of Ce, Yb and the actinides in our tests, it told rightly whether a magnet has a net moment or is an antiferromagnet in 29 of 41, and gave moments to 30 of 43 that have no magnetic order. Its competing phases and elements may have used any of our builds. Put on one zero, their energies agreed within 0.13 meV per atom in nine of ten, but about one magnetic run in fifty ended in another state."}, "notes": ["The moments are spins alone, and a site's is that within a sphere whose radius is about 0.4 of its atom's shortest bond.", "A label such as S1 counts that element's sites, in the structure's order.", "The values with spin–orbit coupling rest on a further run, with no atom moved and the spins started along c. All the others leave it out. A small change in an actinide's spin doesn't show that the coupling matters little.", "A partly filled 5f shell has several states in r²SCAN, and a calculation can end in one that is up to 0.1 eV per atom above the lowest, with another gap and another ranking of the magnetic orders.", "The moments on uranium are the spins alone, without the orbital moment, which opposes the spin and is usually as large or larger. The real moments on uranium, and their order, may be quite different, or they may vanish.", "r²SCAN puts the filled 5f levels of uranium too high and the empty ones too low, so the real gap may be much wider than r²SCAN's.", "With spin–orbit coupling a gap in r²SCAN+rVV10 is usually too narrow, so it needn't be nearer the real one than the gap without."], "caution": "Some of these results are doubtful; see the notes after them.", "structure": {"cell": {"a": 5.174, "c": 15.697}, "sites": [["K", "2a", 0, 0, 0], ["Ba", "2a", 0, 0, 0.2833], ["U", "2a", 0, 0, 0.6393], ["S", "2a", 0, 0, 0.479], ["S", "2a", 0, 0, 0.8029], ["S", "4b", 0, 0.5, 0.1466]], "relaxed_in": "r²SCAN+rVV10", "starting_structure": "a calculated one from the Alexandria database"}, "values": {"magnetic_order": "antiferromagnetic", "kind_of_order_is_decided_in_this_method": true, "net_moment_μB_per_formula_unit": 0.0, "site_moments_μB": {"U": [1.15, -1.15], "S1": [0.05, -0.05], "S2": [0.06, -0.06]}, "with_spin_orbit": {"sizes_of_spin_moments_μB": {"U": 1.05}}, "without_it_on_the_same_k_points": {"sizes_of_spin_moments_μB": {"U": 1.15}}, "list_of_orders": [{"order": "the ground state's order (spins opposed in all of the U–U pairs at 5.18 Å and half at 8.66 Å)", "energy_meV_per_magnetic_atom": -12.5}, {"order": "spins opposed in half of the U–U pairs at 5.18 Å and half at 8.66 Å", "energy_meV_per_magnetic_atom": -6.2}, {"order": "spins opposed in none of the U–U pairs at 5.18 Å and all at 8.66 Å", "energy_meV_per_magnetic_atom": -0.1}, {"order": "parallel spins", "energy_meV_per_magnetic_atom": 0}]}, "ground_state": {"method": "r²SCAN+rVV10", "program": "dft", "energy_above_hull_meV_per_atom": 38}, "notes_on_the_results": {"notes": ["By their coarse meshes of k-points, the list's energies can be several meV off.", "Spins are opposed in all of the U–U pairs at 5.17 Å and in none at 7.32 Å. The spins form alternating (110) layers, 3.7 Å apart. The pairs that S bridges at over 140° are U–S–U at 5.17 Å (175°), all opposed.", "This is the lowest state found from seven collinear starts. The list's distances and energies, per U, are from rougher runs with fewer k-points, on the structure relaxed from parallel spins. With the two compared states relaxed and with the full k-points, this state lies 12.2 meV per U below parallel spins. The list leaves out the state without moments, which lies at +630.", "The starting structure's symmetry leaves electrons in a partly filled degenerate level, which this order's lower symmetry splits. Parallel spins weren't found with the same distortion, so the small difference between the two may hold more than a coupling of the spins.", "Spin–orbit coupling, which the search of orders leaves out, splits an f shell's levels by itself, so the real crystal may gain nothing by distorting."]}}